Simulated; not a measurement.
{"material": "amorphous B₄₇Al₃₃Si₂₀ oxide", "nominal_atomic_percent": {"Al": 12.69, "B": 18.08, "O": 61.54, "Si": 7.69}, "how_its_cells_were_made": "The learned potential PET-MAD-S 1.6 cooled 6 melts of about 99 atoms (starting temperature 3200 to 4300 K) at 87 to 120 K/ps, with its pressure corrected to DFT's, to 45% of their starting temperature, and then to 300 K in a few ps. VASP, in r²SCAN+rVV10 without spin, then relaxed each glass's atoms and volume at 0 K. Springs kept the hot anions from pairing. So fast a quench leaves more disorder than a real glass has, and the composition may really crystallise or unmix.", "cell": "Number 5 of 6. One cell's values scatter about the glass's.", "atoms_in_the_cell": {"Al": 13, "B": 17, "O": 61, "Si": 8}, "structure": {"method": "A learned potential's quench, last relaxed in r²SCAN+rVV10 by our DFT code.", "cubic_cell_side_angstrom": 10.948, "positions_angstrom": {"Al": [[1.11, 5.83, 9.13], [1.36, 2.21, 4.04], [8.38, 9.29, 4.91], [0.11, 10.31, 6.0], [7.52, 9.08, 10.63], [7.37, 6.78, 9.11], [1.12, 3.59, 1.33], [6.3, 3.04, 2.56], [3.34, 3.58, 9.83], [2.39, 8.11, 8.08], [3.42, 2.43, 1.62], [9.24, 2.43, 2.37], [7.8, 6.05, 1.09]], "B": [[1.06, 7.91, 4.81], [7.74, 2.53, 0.04], [6.08, 0.26, 6.89], [5.39, 8.41, 0.91], [7.04, 5.5, 3.72], [6.15, 9.32, 3.0], [4.96, 0.56, 2.78], [0.34, 9.96, 8.8], [9.8, 0.13, 8.45], [10.29, 0.06, 3.54], [4.04, 10.01, 6.87], [9.24, 10.37, 1.74], [5.24, 4.54, 0.57], [2.17, 3.92, 7.48], [1.5, 6.01, 6.33], [7.89, 8.51, 7.49], [10.79, 8.35, 2.57]], "O": [[0.31, 6.96, 10.2], [2.72, 1.76, 5.04], [4.51, 7.45, 0.47], [7.04, 0.97, 6.2], [7.72, 7.34, 10.88], [3.23, 0.14, 7.15], [6.74, 1.79, 10.45], [10.35, 7.45, 1.67], [2.15, 3.03, 2.67], [7.72, 2.69, 1.44], [8.6, 10.07, 0.64], [7.88, 6.05, 2.79], [9.23, 0.58, 2.56], [5.11, 10.19, 3.13], [10.63, 10.94, 9.55], [0.79, 8.14, 3.48], [0.21, 3.31, 4.73], [2.95, 6.96, 9.34], [9.2, 7.74, 4.99], [0.49, 0.72, 3.62], [1.84, 4.68, 6.41], [8.74, 3.23, 3.81], [7.01, 2.82, 8.02], [8.77, 3.05, 10.27], [0.8, 0.82, 6.54], [7.73, 8.68, 8.85], [9.11, 2.73, 6.33], [8.84, 0.96, 8.17], [2.36, 4.54, 8.72], [2.41, 2.6, 7.53], [9.42, 5.38, 0.45], [4.23, 5.02, 10.63], [6.21, 4.47, 3.47], [5.91, 8.23, 2.17], [1.27, 6.72, 7.52], [8.25, 5.31, 9.08], [5.87, 9.37, 0.08], [8.01, 7.12, 7.21], [9.47, 5.19, 5.67], [10.24, 9.65, 2.47], [5.28, 10.29, 6.3], [1.43, 9.3, 8.89], [10.31, 9.96, 7.66], [7.87, 9.46, 6.58], [9.75, 10.47, 4.77], [6.46, 5.03, 0.56], [5.88, 0.52, 8.25], [1.06, 8.89, 5.73], [5.85, 1.52, 3.17], [10.6, 2.81, 1.47], [4.63, 2.68, 9.25], [7.08, 6.03, 5.01], [10.82, 4.53, 9.29], [3.9, 0.85, 1.97], [2.43, 2.94, 0.21], [4.91, 3.45, 1.36], [1.05, 5.31, 1.13], [5.63, 6.69, 9.06], [7.35, 9.47, 3.59], [1.43, 6.61, 5.13], [3.67, 8.75, 7.15]], "Si": [[10.85, 6.3, 0.65], [9.65, 3.65, 5.1], [9.34, 4.52, 9.89], [6.02, 1.96, 8.99], [8.01, 1.91, 7.11], [8.48, 6.48, 5.67], [2.33, 1.31, 6.51], [4.38, 6.65, 10.03]]}}, "density": {"method": "The volume that VASP's r²SCAN+rVV10 gave after the learned potential's quench.", "known_error": "It was 4% from the measured density (root mean square) in 45 oxide glasses and dense films.", "g_per_cm3": 2.2}, "thermal_conductivity": {"method": "Calculated by the harmonic theory of Allen and Feldman, in r²SCAN+rVV10 without spin, by our plane-wave PAW DFT code. That relaxed the cell's atoms again at its volume, to 0.003 eV/Å, and found its force constants by perturbation theory, at 500 eV and Γ. They were interpolated to 4×4×4 wavevectors, with the long-ranged forces of the Born charges. A mode's diffusivity sums its couplings to the others by the heat flux, and we gave that sum's delta function a Gaussian's standard deviation of 1.7 meV, which is four spacings of the lower half of the modes. The modes have Bose–Einstein statistics, and the structure is frozen at every temperature. Anharmonicity, the long free paths of sound waves, any electrons' heat and a film's interfaces are left out.", "known_error": "It usually reads low, and it failed its check on films. For about 55 bulk oxide glasses at room temperature, it gave a median 0.8 of the measured value, and 0.65 to 1.1 for eight in ten. About a quarter of those were measured as diffusivities, which we multiplied by our own heat capacities. For 19 oxide and nitride films the median was 0.8 too, but that range was 0.5 to 1.6, and it predicted the changes between one laboratory's films no better than assuming none. In–Zn and In–Ga–Zn oxides read 0.45 to 0.75, and no oxide of Hf or Zr could be checked. Other temperatures are nearly unchecked, and the cold values can be much lower still, as Si₃N₄'s was at 100 K.", "at_300_k_w_per_m_k": 0.756, "along_x_y_and_z_at_300_k_w_per_m_k": [0.733, 0.802, 0.732], "by_temperature_w_per_m_k": {"100 K": 0.368, "150 K": 0.514, "200 K": 0.619, "250 K": 0.697, "300 K": 0.756, "400 K": 0.838, "500 K": 0.89, "600 K": 0.926}}, "dielectric_response": {"method": "Perturbation theory in r²SCAN+rVV10 by our DFT code, on a shifted 2×2×2 mesh, with the ions' part from the harmonic modes at Γ. One soft mode can dominate that part in a cell.", "known_error": "These weren't themselves checked against measurements. In 356 oxide cells both constants were a median 2% above those of a method in VASP, whose static constant erred by about 25% against measured oxides. That one was 1.6 to 1.8 times too high for five of nine films with much La or Zr, and only 0.4 to 0.6 of the four highest measured constants, those of Nb₂O₅, SrTa₂O₆, LaLuO₃ and a bismuth borate.", "electronic_dielectric_constant": 2.24, "static_dielectric_constant": 4.82, "mean_born_charges_e": {"Al": 2.69, "B": 2.18, "O": -1.59, "Si": 3.14}}, "run_times": ["r²SCAN+rVV10 relaxation, perturbation theory with a field and Allen–Feldman sums in our DFT code (99 atoms): 402 s on 16 vCPUs (AMD EPYC)."]}